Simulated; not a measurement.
{"formula": "LuCu2", "space_group": "Imma", "property": "plasma frequency and Fermi velocity", "method": {"name": "r²SCAN", "program": "The DFT code and BoltzTraP2 26.3.1", "known_error": "In our tests on 28 metals, its plasma frequencies missed the measured ones by 13% in the median and were mostly too high, most of all in the magnets Fe and FeSn, at 1.7 and 2.6 times the measured."}, "notes": ["BoltzTraP2 interpolated the bands from 2272 irreducible k-points. The sums over the Fermi surface are at 300 K, without spin–orbit coupling. The plasma frequency is Drude's, unscreened. All electrons are taken to have one mean free path λ, which isn't calculated. Correlations that make electrons heavier are left out."], "caution": "The crystal's structure or ground state is in some doubt; see the notes after the results.", "values": {"plasma_frequency_eV": 4.95, "rms_fermi_velocity_1e5_m_per_s": 5.51, "resistivity_times_mean_free_path_1e-16_ohm_m2": 11.9, "lowest_plasma_frequency_eV": 4.16, "highest_plasma_frequency_eV": 6.06, "resistivity_times_mean_free_path_along_best_axis_1e-16_ohm_m2": 8.43, "resistivity_times_mean_free_path_along_worst_axis_1e-16_ohm_m2": 15.3}, "structure": {"cell": {"a": 4.231, "b": 6.594, "c": 7.133}, "sites": [["Lu", "4e", 0, 0.25, 0.0474], ["Cu", "8h", 0, 0.0533, 0.6648]], "relaxed_in": "r²SCAN", "starting_structure": "a calculated one from the Materials Project"}, "ground_state": {"method": "r²SCAN", "program": "dft", "energy_above_hull_meV_per_atom": 0, "magnetic_order": "none"}, "notes_on_the_results": {"notes": ["The plasma frequency is 6.06 eV along a, 4.41 along b and 4.16 along c, with a root mean square of 4.95. On their own k-mesh, these sums have 0.51 states per eV and atom at the Fermi level.", "The resistivity times λ is 8.43 × 10⁻¹⁶ Ω m² along a, 14.8 along b and 15.3 along c, with a harmonic mean of 11.9.", "The remaining notes are on the crystal's structure and ground state.", "Learned potentials relaxed some other structures of this formula and put them higher, and DFT didn't calculate them, so one may still be lower."]}, "run_times": {"this_property": ["r²SCAN single point with band energies (6 atoms, 500 k-points, bands at 136 k-points): 19 s on 4 vCPUs (AMD EPYC).", "r²SCAN single point with band energies, 8 runs (6 atoms, 500 k-points): from 10 s (bands at 320 k-points) to 18 s (bands at 832 k-points) on 16 vCPUs (AMD EPYC), summing to 1.7 min.", "BoltzTraP2, band interpolation and Boltzmann transport, 4 runs (6 atoms, 5 bands): from 10 s (136 irreducible k-points) to 49 s (2,272 irreducible k-points) on 4 vCPUs (AMD EPYC), summing to 85 s.", "Together these used 35 vCPU-minutes."]}}